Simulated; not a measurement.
{"formula": "PdSO4", "space_group": "C2/c", "property": "quasiparticle band gap", "method": {"name": "G₀W₀ from r²SCAN with the DFT code's correction for the incomplete basis, without phonons or spin–orbit coupling, but for the values that name the coupling", "program": "The DFT code, with the basis correction from", "known_error": "In our tests on 13 compounds of Ru, Pd, Os, Ir or Pt, G₀W₀ from r²SCAN with the basis correction and the self-energy's diagonal alone missed 8 measured band gaps by 0.1 eV on average (by 13% in the median) and by 0.3 at worst, and was too wide in 5 and too narrow in 3. It lay from 0.12 eV below to 0.54 eV above the 5 measured optical gaps, which excitons can lower, and differed from them by 10% in the median. Spin–orbit coupling was included in those tests. No compound in those tests contains O, or has a measured gap over 2 eV, so the error may be larger here."}, "notes": ["For the gap with spin–orbit coupling, each band edge is moved as the coupling moves it in r²SCAN.", "Excitons absorb light below this gap: by some tens of meV in a covalent semiconductor, by up to several tenths of an eV in an oxide, and by 1 to 4 eV where molecular ions or separate groups, such as NO₂⁻ or VO₄³⁻, hold them.", "Coordinates of k are in the reciprocal axes of the conventional cell."], "caution": "Some of these results are doubtful; see the notes after them.", "values": {"band_gap_eV": 3.42, "gap_type": "direct, or nearly so", "valence_top_at": "zone-boundary point k = (1, 0, 0)", "conduction_bottom_at": "zone-boundary point k = (1, 0, 0)", "least_direct_gap_eV": 3.42, "numerical_error_eV": 0.25, "quasiparticle_weight_at_valence_top": 0.71, "quasiparticle_weight_at_conduction_bottom": 0.72, "gap_between_the_same_states_in_r²SCAN_eV": 1.47, "gap_between_the_same_states_with_bare_exchange_eV": null, "band_gap_with_spin_orbit_eV": 3.37, "gap_type_with_spin_orbit": "indirect, but nearly direct", "valence_top_with_spin_orbit_at": "Γ", "least_direct_gap_with_spin_orbit_eV": 3.4}, "structure": {"cell": {"a": 7.471, "b": 6.02, "c": 7.691, "beta": 99.67}, "sites": [["Pd", "4c", 0.25, 0.25, 0], ["S", "4e", 0, 0.0779, 0.25], ["O", "8f", 0.0135, 0.2173, 0.0932], ["O", "8f", 0.1682, 0.0577, 0.7856]], "relaxed_in": "r²SCAN", "starting_structure": "a calculated one from the Materials Project"}, "ground_state": {"method": "r²SCAN", "program": "dft", "energy_above_hull_meV_per_atom": 9, "band_gap_eV": 1.47, "magnetic_order": "none"}, "notes_on_the_results": {"notes": ["Other k-points, in another valley or along a flat band, lie so near an edge in energy that whether the gap is direct is too close to tell. Taken at face value, the valence band is 0.01 eV lower at Γ than at the zone-boundary point k = (1, 0, 0).", "On 75 k-points, with the screening and the empty bands cut off at 100 eV, G₀W₀'s gap is an unconverged 3.38 eV between the final edge states. Extrapolating the mesh, from 48 and 75 points, changes that by +0.01 eV. The DFT code's own correction for the incomplete basis, taken from two further runs on that finer mesh, one without it and one with it and with the program's own choice of bands and screening cutoff, changes it by +0.03 eV. An edge lies between the mesh's points, where the correction is interpolated. The numerical error is about ±0.25 eV, mostly from the basis. The basis's share of that error isn't measured for this crystal, but is taken as 40% of the correction, and at least 0.25 eV.", "An edge lies at a k-point that only the coarser mesh has, so the gap with bare exchange isn't given.", "G₀W₀ more than doubles r²SCAN's gap, so it depends more than usual on that start. In our tests on 14 such crystals (with an extrapolated basis), a start from HSE06 gave 0.1 to 1.3 eV more, with a median of 0.45.", "The compact d levels of Pd converge very slowly with the basis in GW, so where they form a band edge, the gap rests on the DFT code's correction for that basis, and may be off by a few tenths of an eV. Its accuracy isn't established for Pd, where the error may be larger.", "Spin–orbit coupling changes r²SCAN's gap by under 0.02 eV.", "As is usual, this G₀W₀ takes only the self-energy's diagonal, and linearises the quasiparticle equation. The weights Z are from the runs without the basis correction.", "The DFT code gives the quasiparticle levels and their correction for the basis, and our own scripts extrapolate them in k-points and interpolate them onto a denser mesh of k-points.", "The remaining notes are on the crystal's structure and ground state.", "The crystal lies 9 meV per atom above another structure of this formula, one from OQMD in space group P4_2/m."]}, "run_times": {"this_property": ["G₀W₀@r²SCAN quasiparticle energies with their ground state, 2 runs (12 atoms, 435 bands, 100 eV screening cutoff): 14 s (48 k-points) and 15 s (75 k-points) on 16 vCPUs.", "r²SCAN single point with band energies (12 atoms, 63 k-points, bands at 37 k-points): 11 s on 4 vCPUs (Intel Xeon).", "G₀W₀@r²SCAN quasiparticle energies without the basis correction, with their ground state (12 atoms, 75 k-points, 435 bands, 100 eV screening cutoff): 79 s on 4 vCPUs (Intel Xeon).", "G₀W₀@r²SCAN quasiparticle energies with the basis correction, with their ground state (12 atoms, 75 k-points, 276 bands, 100 eV screening cutoff): 89 s on 4 vCPUs (Intel Xeon).", "r²SCAN+SOC single point with band energies (12 atoms, 63 k-points, with a search for the band edges over many further k-points): 12 s on 16 vCPUs (Intel Xeon).", "Together these used 23 vCPU-minutes."]}}